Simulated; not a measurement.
{"formula": "SnV2(P2O7)2", "space_group": "P1", "property": "Bader charges", "method": {"name": "r²SCAN+U (U = 1 eV on V), with Bader's analysis of the density", "program": "our DFT code", "known_error": "In our tests on over 100 crystals, our DFT code's and VASP's mean charges of an element differed by 0.01 e in the median, and by about 0.3 e at most, in perchlorates, where our DFT code's match a calculation with all the electrons."}, "notes": ["Sites are numbered by element in the order of the structure's list, and are given only where an element's atoms differ by 0.05 e or more.", "A Bader charge is not an oxidation state: in a salt it's usually smaller, and in an alloy it also counts how the atoms share the space.", "Our own script averages the atoms' charges, and gives any maximum of the density on a bond between two like atoms of a non-metal or metalloid to those atoms.", "The values leave out spin–orbit coupling.", "The remaining notes are on the crystal's structure and ground state.", "In our tests on oxides, the gap in r²SCAN with a U missed measured ones by 0.5 eV on average, and was about as often too wide as too narrow.", "r²SCAN+U can choose the wrong magnetic order, or give one to a crystal that really has none."], "caution": "The crystal's structure or ground state is in some doubt; see the notes after the results.", "values": {"mean_charges_e": {"Sn": 1.59, "V": 2.08, "P": 3.89, "O": -1.52}, "charges_of_unlike_sites_e": {"O1": -1.52, "O2": -1.51, "O3": -1.51, "O4": -1.52, "O5": -1.6, "O6": -1.5, "O7": -1.49, "O8": -1.52, "O9": -1.53, "O10": -1.5, "O11": -1.49, "O12": -1.6, "O13": -1.51, "O14": -1.51}, "mean_basin_volumes_Å3": {"Sn": 22.1, "V": 7.9, "P": 2.8, "O": 15.2}}, "structure": {"cell": {"a": 4.834, "b": 7.132, "c": 7.91, "alpha": 89.75, "beta": 86.56, "gamma": 74.26}, "sites": [["Sn", "1a", 0.0287, -0.0023, -0.0065], ["V", "1a", 0.1005, 0.9628, 0.5087], ["V", "1a", 0.595, 0.4747, 0.0115], ["P", "1a", 0.0837, 0.5801, 0.7632], ["P", "1a", 0.1197, 0.3499, 0.2617], ["P", "1a", 0.4781, 0.1932, 0.7146], ["P", "1a", 0.7207, 0.7398, 0.3056], ["O", "1a", 0.0185, 0.7581, 0.6554], ["O", "1a", 0.1777, 0.1747, 0.3723], ["O", "1a", 0.2318, 0.6178, 0.9211], ["O", "1a", 0.2618, 0.0702, 0.7256], ["O", "1a", 0.3114, 0.4086, 0.6598], ["O", "1a", 0.389, 0.4107, 0.2142], ["O", "1a", 0.4803, 0.7962, 0.441], ["O", "1a", 0.5834, 0.2081, 0.8945], ["O", "1a", 0.6299, 0.7234, 0.1256], ["O", "1a", 0.7154, 0.1274, 0.5808], ["O", "1a", 0.819, 0.5119, 0.8071], ["O", "1a", 0.8959, 0.5236, 0.3615], ["O", "1a", 0.9256, 0.8697, 0.3032], ["O", "1a", 0.9679, 0.3103, 0.1021]], "relaxed_in": "r²SCAN+U (U = 1 eV on V)", "starting_structure": "a guess, made by putting other elements into another crystal's structure, and relaxing or resizing it with learned potentials"}, "ground_state": {"method": "r²SCAN+U", "program": "our DFT code", "energy_above_hull_meV_per_atom": 0, "magnetic_order": "ferromagnetic", "kind_of_order_is_decided_in_this_method": false}, "notes_on_the_results": {"notes": ["The remaining notes are on the crystal's structure and ground state.", "The magnetic order is undecided, since the lowest states are too close to rank with confidence.", "The gap depends on the order: in r²SCAN+U and on the same k-points, another state, with opposed spins and no net moment, has a gap that is 0.14 eV wider."]}, "run_times": {"this_property": ["Our DFT code, r²SCAN+U single point with Bader charges (21 atoms, 192 k-points, spin-polarised): 1.9 min on 16 vCPUs (AMD EPYC)."]}}